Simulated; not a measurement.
{"formula": "LaTe3", "space_group": "Cmcm", "property": "relaxed structure and ground state", "method": {"name": "PBEsol", "program": "dft", "in_general": "The crystal is relaxed with density functional theory in a plane-wave PAW code, using PBEsol, a GGA functional, with spin. DFT starts from a learned potential's guess (PET-MAD or PET-OMat) where that lies near the starting structure, and from the starting structure too where the guess goes far. A few collinear magnetic orders are tried wherever a moment survives, and the relaxation keeps the starting symmetry unless such an order lowers it. All this is at 0 K, for perfectly ordered crystals, without zero-point energy, spin–orbit coupling, a Hubbard U or long-range dispersion forces."}, "structure": {"cell": {"a": 4.398, "b": 26.286, "c": 4.34}, "sites": [["La", "4c", 0, 0.1694, 0.25], ["Te", "4c", 0, 0.2957, 0.25], ["Te", "4c", 0, 0.5717, 0.25], ["Te", "4c", 0, 0.9288, 0.25]], "relaxed_in": "PBEsol", "starting_structure": "a calculated one from the Materials Project", "before_relaxation": {"space_group": "Cmcm", "cell": {"a": 4.428, "b": 27.172, "c": 4.431}, "sites": [["La", "4c", 0, 0.1705, 0.25], ["Te", "4c", 0, 0.295, 0.25], ["Te", "4c", 0, 0.5734, 0.25], ["Te", "4c", 0, 0.9265, 0.25]]}}, "values": {"volume_Å3_per_atom": 31.36, "density_g_per_cm3": 6.91, "formation_energy_eV_per_atom": -1.088, "band_gap_eV": 0.0, "magnetic_order": "none"}, "notes_on_the_results": {"notes": ["Relaxed LaTe₃: space group Cmcm, 8 atoms in the primitive cell, 31.36 Å³ per atom, 6.91 g/cm³", "Neighbours: La has 9 Te at 3.22 to 3.38 Å. Te1 has 5 La (4 at 3.22 and 1 at 3.32 Å). Te2 has 4 Te at 3.09 Å and 2 La at 3.38 Å. Te3 has 4 Te at 3.09 Å and 2 La at 3.37 Å.", "The strongest bonds, judged by their lengths, form layers, and the shortest contact between those is Te–Te at 4.33 Å.", "Formation energy: −1.088 eV per atom, from double hcp La (space group P6_3/mmc) and trigonal Te (space group P3_121).", "Magnetism: no moments. No lower state came from starting with parallel spins.", "Band gap (PBEsol): none, so it is a metal. The density of states at the Fermi level, averaged over about 0.1 eV, is 0.23 per eV per atom."]}, "run_times": {"this_calculation": ["PBEsol single point, 4 runs (8 atoms): from 10 s (48 k-points, spin-polarised) to 14 s (120 k-points, spin-polarised, light settings) on 4 vCPUs, summing to 46 s.", "PBEsol relaxation (8 atoms, 144 k-points, 7 steps): 26 s on 4 vCPUs (AMD EPYC).", "PBEsol relaxation (8 atoms, 495 k-points, 7 steps): 18 s on 16 vCPUs (AMD EPYC).", "PBEsol single point with band energies (8 atoms, 243 k-points, bands at 182 k-points): 8 s on 16 vCPUs (AMD EPYC).", "Together these used 12 vCPU-minutes."]}}